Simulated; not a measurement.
{"fragment": "SiH2I2", "formula": "SiH2I2", "covered_by": "CO*, 4 in the cell, or 3.0 a nm²", "face": "Mo₃Si(110)", "about": "Part of a network of reactions for the thermal atomic layer deposition of Mo3Si on itself. The slab was cut from the crystal at rev-vdW-DF2's lattice (a = 4.891 Å), and is 6.7 Å thick, with its lowest 44% of atoms held and Si outermost. In rev-vdW-DF2 it had the lowest surface energy of 15 endings of 5 low-index faces that aren't polar, each in its smallest cell, at chemical potentials midway between those of the film's equilibria with its two neighbouring solids. In rev-vdW-DF2's tests of this slab with Cl, CO and an adatom, a finer k-mesh than the energies' moved an energy of adsorption by up to 0.008 eV (0.5%), a wider cell (where the site was the same) by 0.005 eV (0.3%), and more held layers by 0.05 eV (3.1%), where the percentages are of those energies' mean size.", "method": "Plane-wave PAW DFT in our DFT code. rev-vdW-DF2 made the structures and vibrations, from starts that learned potentials proposed, and r²SCAN+rVV10, optB88-vdW and RPBE are single points on those structures. optB88-vdW is close kin to rev-vdW-DF2, so their agreement shows little. RPBE has no dispersion, so it binds large fragments too weakly, to the slab and to each other. A star marks what is adsorbed. Energies are electronic, with no zero-point energy unless they say so. PET-MAD ran with D3 dispersion. The slab is Mo48Si24, with its lowest 32 atoms held, in a cell of 1.35 nm² by 27.5 Å, with a dipole correction. Its k-mesh is 2×2 shifted for structures and 3×3 shifted for energies, which are extrapolated from a Gaussian smearing of 0.2 eV. Each energy had a search for lower electronic states. rev-vdW-DF2's also tested for a magnet, and the other methods have spin only where it found one. In a bond or a structure the slab's atoms are marked (s) and the layer's (l), and z is from the slab's highest atom under the layer alone. Atoms count as bonded within 1.22 times the sum of their covalent radii plus 0.1 Å, and hollows of different stacking aren't told apart. Wavenumbers are with the slab held still, so by the reduced mass the stretch of a bond to one of its atoms is too low, by up to about half where that atom is much the lighter. The layer is held still too, so the stretch of a heavy atom's bond to one of its light atoms can be several times too low. The layer's copies are spectators, and whatever the equation names is added to them. Every structure has that same count, which stay whole on the slab but are arranged anew, and its energy is taken against the layer alone, as its own search arranged it, which needn't be the lowest way. What is added can squeeze the spectators into the rest of a small cell, which can cost more than on a wide face at this coverage. Only a metal atom that is added, bare or in a complex, may bond to spectators, and not if one of its ligands is their like. Any other bond to one counts as another species, and so as another step. Whether such a layer would form, or last at a process's temperature, isn't tested here.", "the_layer_alone_in_rev-vdW-DF2": {"copies_by_their_bonds": {"C to 1 Mo": 4}}, "known_errors": ["Against 9 binding energies of H, O and small molecules on Ru, Rh and Ir, derived from measurements, the mean absolute error was 0.33 eV (29% of the mean size) in rev-vdW-DF2, 0.49 (43%) in r²SCAN+rVV10, 0.33 (29%) in optB88-vdW and 0.29 (25%) in RPBE. In rev-vdW-DF2, all of them were too strong. RPBE's error is mostly that of NH₃ and two alkanes, which it binds too weakly or not at all. In rev-vdW-DF2, 7 differences between them of over 0.2 eV (0.61 on average) were 25% off, and 100% had the right sign. So rev-vdW-DF2 missed our pass mark (0.2 eV and 25%, with differences under 50% off and 85% right in sign). Trends between faces are barely tested. No measured case had a halogen, a precursor or a large ligand, or was on Mo or a compound.", "That check is of clean faces. Among spectators only two values were checked, water's binding among O on Ru and CO's barrier to burning among O on Rh (with 0.44 of a layer, against the measured 0.5), and the mean absolute error was 0.18 eV (20% of the mean size) in rev-vdW-DF2, 0.33 (37%) in r²SCAN+rVV10, 0.18 (21%) in optB88-vdW and 0.27 (30%) in RPBE. These are too few for a pass.", "A lower arrangement may exist. A fragment that is no step's reactant has seldom had such a start.", "Of 161 random states and tops on covered faces, a search twice as long from another seed found one lower by over 0.1 eV for 29 (18%), by 1.12 eV at most, and only a higher one for 25. It found one for 1 of the 2 that had none.", "In 14 random cases with no spin in the narrower cells, VASP's r²SCAN+rVV10 gave the saddles' heights over their two ends within 0.008 eV of this program's on average (1.0% of their mean size), and 0.04 eV at worst."], "search": "The learned potential PET-MAD relaxed 56 starts, and then 32 changes to the lowest. The starts brought the free molecule down onto the layer or into a hole in it, or took its poses from the clean face, so a lower form may lie behind a barrier. Some were set aside, as it broke up (12 starts). Another learned potential relaxed the lowest again. DFT relaxed 6 of the proposed structures.", "reaction": "SiH2I2(g) → SiH2I2*", "its_energy_eV": {"covered": {"rev-vdW-DF2": -1.81, "r²SCAN+rVV10": -1.89, "optB88-vdW": -1.7, "RPBE": -0.79, "range": "1.10 eV, 71% of their mean size (0.19 eV without RPBE)", "signs": "agree"}, "clean": {"rev-vdW-DF2": -1.87, "r²SCAN+rVV10": -1.96, "optB88-vdW": -1.75, "RPBE": -0.91}}, "rise_from_the_clean_face_eV": {"rev-vdW-DF2": 0.07, "r²SCAN+rVV10": 0.08, "optB88-vdW": 0.05, "RPBE": 0.12, "range": "0.07 eV, of values near zero (0.03 eV without RPBE)", "signs": "agree"}, "entrance": "PET-MAD pressed the molecule through the layer onto the slab and lifted it off in several ways, and DFT relaxed only the highest point of the lowest one or two, with the height of its centre held and springs that keep its bonds from stretching far, which can raise it. A point whose layer then moved by over 0.8 Å is passed over, so the easiest way in may be lower. It lay 3.6 Å from the slab, and at -0.46 eV against the free molecule in rev-vdW-DF2. So no clear barrier over the gas was seen, but the potential may hide one further in. The layer moved by up to 0.3 Å in that relaxation, so a point further in may lie higher.", "in_rev-vdW-DF2": {"bonded": "Si to 2 Mo and 2 Si; H to 1 Mo (×2)", "bonded_on_the_clean_face": "Si to 2 Mo and 2 Si; H to 1 Mo (×2)", "bonds_to_the_slab_Å": {"Si2–Mo(s)": [2.58, 2.58], "Si2–Si(s)": [2.7, 2.7], "H3–Mo(s)": [1.83], "H4–Mo(s)": [1.83]}, "own_bonds_Å": {"I1–Si2": 2.53, "Si2–H3": 1.69, "Si2–H4": 1.69, "Si2–I5": 2.53}, "bader_charge_e": -0.4, "bader_charges_e": {"I1": -0.4, "Si2": 1.39, "H3": -0.5, "H4": -0.5, "I5": -0.4}, "work_function_eV": {"the_layer_alone": 5.27, "with_it": 5.24}, "wavenumbers_cm-1": "21 32 34 61 71 113 214 305 355 561 587 1089 1132 1472 1481", "to_the_nearest_spectators_Å": ["I1–O(l) 4.24", "I5–O(l) 4.25", "I1–O(l) 5.42"], "structure_Å": "I1 0.00 0.00 3.23; Si2 1.87 0.63 1.63; H3 1.30 2.20 1.39; H4 2.44 -0.95 1.39; I5 3.74 1.25 3.23; Mo(s) 2.30 -0.86 -0.43; Mo(s) 1.44 2.11 -0.43; Si(s) -0.15 -0.03 -0.04; Si(s) 3.89 1.29 -0.04; O(l) -2.48 -3.41 2.73; O(l) 6.22 4.66 2.73; O(l) -2.49 4.79 2.77"}, "doubts": ["Some of these results are doubtful; see the notes after them."], "notes_on_the_results": {"doubts": ["On PET-MAD 12 of 56 starts of SiH2I2* broke up, so it may split where it reaches the slab, as most of those starts put it in a ready hole in the layer. Its state is only the lowest that stayed whole.", "In rev-vdW-DF2 2 of 5 starts of SiH2I2* on the clean face didn't stay as they were. The lowest of those became SiHI2* + H*, 0.04 eV below the given state, which may be short-lived.", "On PET-MAD 36 of 112 starts of SiH2I2* on the clean face broke up, so it may split as it lands. Its state is only the lowest that stayed whole."]}, "run_times": ["a search for a fragment's layers with the learned potential PET-MAD (112 atoms): 2,717 s on 16 vCPUs (AMD EPYC).", "anneals by molecular dynamics, and relaxations with a learned potential, and not DFT (80 atoms): 145 s on one shared H100.", "relaxations with a learned potential, and not DFT, 2 runs (80 to 85 atoms): 1 to 2 s each on one shared H100.", "rev-vdW-DF2 relaxation of a slab in our DFT code, 11 runs (80 to 85 atoms): 51 to 700 s each on 16 vCPUs (AMD EPYC).", "rev-vdW-DF2 single point on a slab in our DFT code, with a search for lower electronic states, 6 runs (80 to 85 atoms): 101 to 525 s each on 16 vCPUs (AMD EPYC, Intel Xeon).", "a search for a fragment's poses with the learned potential PET-MAD (77 atoms): 943 s on 16 vCPUs (AMD EPYC).", "a search for a fragment's poses among spectators with the learned potential PET-MAD (85 atoms): 754 s on 16 vCPUs (Intel Xeon).", "r²SCAN+rVV10 single point on a slab in our DFT code, with a search for lower electronic states, 3 runs (80 to 85 atoms): 178 to 373 s each on 16 vCPUs (AMD EPYC, Intel Xeon).", "optB88-vdW single point on a slab in our DFT code, with a search for lower electronic states, 3 runs (80 to 85 atoms): 51 to 81 s each on 16 vCPUs (AMD EPYC, Intel Xeon).", "RPBE single point on a slab in our DFT code, with a search for lower electronic states, 3 runs (80 to 85 atoms): 47 to 116 s each on 16 vCPUs (AMD EPYC, Intel Xeon).", "rev-vdW-DF2 force constants of an adsorbate by finite differences in our DFT code (85 atoms): 852 s on 16 vCPUs (Intel Xeon).", "rev-vdW-DF2 relaxation with a molecule's height held in our DFT code, with the learned potential PET-MAD choosing the steps, 2 runs (85 atoms): 76 to 283 s each on 16 vCPUs (AMD EPYC, Intel Xeon)."]}